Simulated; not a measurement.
{"formula": "In2As", "space_group": "P-3m1", "property": "plasma frequency and Fermi velocity", "method": {"name": "r²SCAN+rVV10", "program": "The DFT code and BoltzTraP2 26.3.1", "known_error": "In our tests on 28 metals, its plasma frequencies missed the measured ones by 13% in the median and were mostly too high, most of all in the magnets Fe and FeSn, at 1.7 and 2.6 times the measured."}, "notes": ["BoltzTraP2 interpolated the bands from 336 irreducible k-points. The sums over the Fermi surface are at 300 K, without spin–orbit coupling. The plasma frequency is Drude's, unscreened. All electrons are taken to have one mean free path λ, which isn't calculated. Correlations that make electrons heavier are left out."], "values": {"plasma_frequency_eV": 5.73, "rms_fermi_velocity_1e5_m_per_s": 10.3, "resistivity_times_mean_free_path_1e-16_ohm_m2": 16.8, "lowest_plasma_frequency_eV": 4.85, "highest_plasma_frequency_eV": 6.12, "resistivity_times_mean_free_path_along_best_axis_1e-16_ohm_m2": 15.4, "resistivity_times_mean_free_path_along_worst_axis_1e-16_ohm_m2": 20.3}, "structure": {"cell": {"a": 4.058, "c": 5.235}, "sites": [["In", "2d", "1/3", "2/3", 0.2969], ["As", "1a", 0, 0, 0]], "relaxed_in": "r²SCAN+rVV10", "starting_structure": "a calculated one from the Alexandria database"}, "ground_state": {"method": "r²SCAN+rVV10", "program": "dft", "energy_above_hull_meV_per_atom": 68, "magnetic_order": "none"}, "notes_on_the_results": {"notes": ["The plasma frequency is 6.12 eV in the ab plane and 4.85 along c, with a root mean square of 5.73. On their own k-mesh, these sums have 0.29 states per eV and atom at the Fermi level.", "The resistivity times λ is 15.4 × 10⁻¹⁶ Ω m² in the ab plane and 20.3 along c, with a harmonic mean of 16.8."]}, "run_times": {"this_property": ["r²SCAN+rVV10 single point with band energies, 3 runs (3 atoms, 800 k-points): from 8 s (bands at 101 k-points) to 10 s (bands at 336 k-points) on 4 vCPUs (AMD EPYC), summing to 27 s.", "BoltzTraP2, band interpolation and Boltzmann transport, 2 runs (3 atoms, 3 bands): 7 s (101 irreducible k-points) and 10 s (336 irreducible k-points) on 4 vCPUs.", "Together these used 2.9 vCPU-minutes."]}}